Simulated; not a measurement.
{"material": "Zn(0001) on B-ended MoB₂(0001) (rhombohedral MoB₂ structure)", "family": "metal films on borides", "design": {"metal": "Zn(0001)", "substrate": "MoB2(0001):B"}, "interface": "Zn(0001) on B-ended MoB₂(0001) (rhombohedral MoB₂ structure)", "metal_structure": "hcp", "model": "A clean film on a clean face, at 0 K. It is strained to a common cell with at least six of its atoms to a layer, and never to a smaller one or a multiple of that, even where the two lattices match, so it usually meets the face at many different sites. The work of adhesion is the work to part them, or twice the metal's surface energy if that is less. The contact angle follows from it by the Young–Dupré equation.", "method": "r²SCAN+rVV10 with PAW at 450 eV, in the DFT code. The learned potential PET-MAD searched for the face's reconstruction and the film's placing, and DFT relaxed the lowest that it found, with the ceramic's lower half held and the film's outer layers rigid. There is no dipole correction. Each material's crystal and surface energy, and an insulator's band edges, were calculated once beforehand, and aren't among this design's timed runs.", "check_against_measurements": {"summary": "The work of adhesion was compared with published wetting, mostly read at second hand (Samsonov 1973, Passerone 2006 and 2007, and others). Nearly all is of liquid drops, whose works were divided by 0.78, the median ratio of the liquids' measured tensions to the calculated surface energies. On 18 pairs, changes were 1.21 J/m² off, against 1.36 for predicting none. All 18 were calculated to wet fully, though 13 were measured at over 90°, perhaps on oxidised faces. Each value is then twice the metal's surface energy, whatever the substrate. With one disputed pair, Cu on TiB₂, the method is no better than predicting no change. The height is unchecked. Those pairs are all on TiB₂, ZrB₂ and HfB₂, so the other borides are unchecked, as are films of Sb, Bi and compounds.", "properties": {"work of adhesion": {"bar": "missed, with an error in a change of 1.21 J/m² where at most 0.45 was allowed, and 55% of signs right where 80% were needed", "least_change_taken_as_resolved": "1.3 J/m²"}}}, "warnings": ["This face's ending names its highest atoms, or an ionic crystal's highest cation, which needn't make up its whole outer plane."], "work_of_adhesion_J_per_m2": 1.15, "work_to_part_J_per_m2": 1.68, "work_to_part_before_sides_relax_J_per_m2": 1.84, "work_to_part_by_PET_MAD_J_per_m2": 1.11, "given_back_as_sides_relax_J_per_m2": {"film": 0.13, "ceramic": 0.03}, "contact_angle_degrees": 0, "metal_surface_energy_J_per_m2": 0.58, "ceramic_surface_energy_mean_of_both_faces_J_per_m2": 3.67, "first_layer_above_highest_ceramic_atom_angstrom": 2.1, "first_layer_to_nearest_ceramic_atom": {"Zn–B": {"least_angstrom": 2.23, "mean_angstrom": 2.3, "film_atoms": 9, "film_atoms_near_the_least": 9, "near_means_within_angstrom": 0.35}, "Zn–Mo": {"least_angstrom": 3.81, "mean_angstrom": 3.93, "film_atoms": 9, "film_atoms_near_the_least": 9, "near_means_within_angstrom": 0.35}}, "in_the_top_angstrom_of_a_cell_of_the_bare_face": "2 B", "area_angstrom2": 54.9, "film_principal_strains": [0.014, 0.014], "angle_as_laid_between_film_shortest_in_plane_bond_and_face_shortest_repeat_degrees": 19.1, "k_mesh": [4, 4, 1], "crystals": ["MoB₂ is indexed in R-3m, with a = 3.010 Å, c = 20.848 Å, as DFT relaxed it. It started from the Materials Project's entry mp-2331, which PET-MAD relaxed first."], "structure_relaxed_by_PET_MAD": {"cell_angstrom": [[-7.524, 2.606, 0.0], [-6.019, -5.213, 0.0], [0.0, 0.0, 32.478]], "elements": ["B", "B", "B", "B", "B", "B", "B", "B", "B", "B", "B", "B", "B", "B", "Mo", "Mo", "Mo", "Mo", "Mo", "Mo", "Mo", "B", "B", "B", "B", "B", "B", "B", "B", "B", "B", "B", "B", "B", "B", "Mo", "Mo", "Mo", "Mo", "Mo", "Mo", "Mo", "B", "B", "B", "B", "B", "B", "B", "B", "B", "B", "B", "B", "B", "B", "Mo", "Mo", "Mo", "Mo", "Mo", "Mo", "Mo", "B", "B", "B", "B", "B", "B", "B", "B", "B", "B", "B", "B", "B", "B", "Mo", "Mo", "Mo", "Mo", "Mo", "Mo", "Mo", "Zn", "Zn", "Zn", "Zn", "Zn", "Zn", "Zn", "Zn", "Zn", "Zn", "Zn", "Zn", "Zn", "Zn", "Zn", "Zn", "Zn", "Zn", "Zn", "Zn", "Zn", "Zn", "Zn", "Zn", "Zn", "Zn", "Zn", "Zn", "Zn", "Zn", "Zn", "Zn", "Zn", "Zn", "Zn", "Zn"], "positions_angstrom": [[-9.037, -3.472, 17.758], [-7.52, -0.876, 17.802], [-6.019, -3.47, 17.825], [-4.516, -0.874, 17.816], [-10.534, -0.873, 17.771], [-1.508, -0.869, 17.841], [-6.011, 1.737, 17.784], [-10.534, -2.609, 17.795], [-9.034, -0.003, 17.811], [-7.526, -2.598, 17.765], [-6.009, -0.009, 17.749], [-4.523, -2.609, 17.744], [-3.012, 0.0, 17.785], [-7.52, 2.607, 17.799], [-4.517, 0.867, 16.182], [-9.024, -1.733, 16.185], [-7.535, -4.351, 16.185], [-6.022, -1.736, 16.176], [-12.051, -1.731, 16.184], [-3.002, -1.746, 16.183], [-7.522, 0.879, 16.187], [-10.538, -2.606, 14.612], [-9.029, 0.002, 14.61], [-7.526, -2.61, 14.609], [-6.026, 0.001, 14.609], [-4.515, -2.606, 14.608], [-3.011, -0.004, 14.609], [-7.53, 2.605, 14.61], [-4.519, 0.869, 13.972], [-9.032, -1.736, 13.974], [-7.529, -4.346, 13.972], [-6.023, -1.737, 13.968], [-12.044, -1.736, 13.973], [-3.011, -1.738, 13.971], [-7.528, 0.872, 13.972], [-10.533, -2.606, 12.393], [-9.028, 0.001, 12.392], [-7.524, -2.606, 12.392], [-6.019, 0.001, 12.392], [-4.514, -2.606, 12.391], [-3.009, 0.0, 12.392], [0.0, 0.001, 12.392], [-4.514, 0.869, 10.839], [-9.029, -1.738, 10.839], [-7.524, -4.344, 10.839], [-6.019, -1.738, 10.839], [-12.038, -1.738, 10.839], [-3.01, -1.738, 10.839], [-7.524, 0.869, 10.839], [-9.029, -3.475, 10.789], [-7.524, -0.869, 10.789], [-6.019, -3.475, 10.789], [-4.514, -0.869, 10.789], [-10.534, -0.869, 10.789], [-1.505, -0.869, 10.789], [-6.019, 1.738, 10.789], [-10.533, -2.607, 9.233], [-9.028, -0.0, 9.233], [-7.524, -2.607, 9.233], [-6.019, -0.0, 9.233], [-4.514, -2.607, 9.233], [-3.009, -0.0, 9.233], [-7.524, 2.606, 9.233], [-9.029, -3.475, 7.6], [-7.524, -0.869, 7.6], [-6.019, -3.475, 7.6], [-4.514, -0.869, 7.6], [-10.534, -0.869, 7.6], [-1.505, -0.869, 7.6], [-6.019, 1.737, 7.6], [-10.534, -2.606, 6.978], [-9.029, -0.0, 6.978], [-7.524, -2.606, 6.978], [-6.019, -0.0, 6.978], [-4.514, -2.606, 6.978], [-3.01, -0.0, 6.978], [-7.524, 2.606, 6.978], [-9.029, -3.475, 5.5], [-7.524, -0.869, 5.5], [-6.019, -3.475, 5.5], [-4.514, -0.869, 5.5], [-10.534, -0.869, 5.5], [-1.505, -0.869, 5.5], [-6.019, 1.737, 5.5], [-14.314, -1.87, 19.92], [-12.411, -0.105, 19.936], [-16.481, -3.46, 19.936], [-11.894, -2.825, 19.979], [-10.014, -0.978, 19.975], [-14.066, -4.519, 19.948], [-16.915, -0.932, 19.981], [-14.97, 0.73, 19.933], [-19.019, -2.75, 19.923], [-14.957, -3.292, 22.293], [-12.929, -1.568, 22.255], [-10.938, 0.203, 22.24], [-12.474, -4.186, 22.273], [-10.443, -2.432, 22.311], [-8.449, -0.705, 22.284], [-17.484, -2.416, 22.248], [-15.445, -0.711, 22.266], [-13.46, 1.033, 22.162], [-14.456, -1.851, 24.607], [-12.45, -0.113, 24.607], [-16.462, -3.588, 24.607], [-11.948, -2.72, 24.607], [-9.942, -0.982, 24.607], [-13.954, -4.457, 24.607], [-16.964, -0.982, 24.607], [-14.958, 0.756, 24.607], [-18.97, -2.72, 24.607], [-14.958, -3.299, 26.978], [-12.951, -1.561, 26.978], [-10.945, 0.176, 26.978], [-12.45, -4.168, 26.978], [-10.443, -2.43, 26.978], [-8.437, -0.692, 26.978], [-17.466, -2.43, 26.978], [-15.459, -0.692, 26.978], [-13.453, 1.045, 26.978]]}, "structure_relaxed_by_DFT": {"cell_angstrom": [[-7.524, 2.606, 0.0], [-6.019, -5.213, 0.0], [0.0, 0.0, 32.478]], "elements": ["B", "B", "B", "B", "B", "B", "B", "B", "B", "B", "B", "B", "B", "B", "Mo", "Mo", "Mo", "Mo", "Mo", "Mo", "Mo", "B", "B", "B", "B", "B", "B", "B", "B", "B", "B", "B", "B", "B", "B", "Mo", "Mo", "Mo", "Mo", "Mo", "Mo", "Mo", "B", "B", "B", "B", "B", "B", "B", "B", "B", "B", "B", "B", "B", "B", "Mo", "Mo", "Mo", "Mo", "Mo", "Mo", "Mo", "B", "B", "B", "B", "B", "B", "B", "B", "B", "B", "B", "B", "B", "B", "Mo", "Mo", "Mo", "Mo", "Mo", "Mo", "Mo", "Zn", "Zn", "Zn", "Zn", "Zn", "Zn", "Zn", "Zn", "Zn", "Zn", "Zn", "Zn", "Zn", "Zn", "Zn", "Zn", "Zn", "Zn", "Zn", "Zn", "Zn", "Zn", "Zn", "Zn", "Zn", "Zn", "Zn", "Zn", "Zn", "Zn", "Zn", "Zn", "Zn", "Zn", "Zn", "Zn"], "positions_angstrom": [[-9.033, -3.47, 17.71], [-7.513, -0.873, 17.771], [-6.014, -3.465, 17.79], [-4.517, -0.867, 17.788], [-10.529, -0.869, 17.721], [-1.506, -0.867, 17.821], [-6.01, 1.746, 17.729], [-10.529, -2.607, 17.807], [-9.028, -0.005, 17.794], [-7.522, -2.592, 17.744], [-6.003, -0.002, 17.724], [-4.52, -2.605, 17.718], [-3.011, -0.001, 17.762], [-7.519, 2.617, 17.781], [-4.508, 0.863, 16.182], [-9.017, -1.727, 16.182], [-7.528, -4.349, 16.189], [-6.017, -1.734, 16.175], [-12.049, -1.729, 16.185], [-2.998, -1.743, 16.187], [-7.52, 0.88, 16.193], [-10.531, -2.604, 14.615], [-9.023, 0.004, 14.612], [-7.522, -2.606, 14.61], [-6.018, 0.003, 14.61], [-4.511, -2.604, 14.609], [-3.005, -0.003, 14.611], [-7.525, 2.608, 14.612], [-4.511, 0.87, 13.989], [-9.027, -1.736, 13.989], [-7.524, -4.344, 13.994], [-6.017, -1.736, 13.984], [-12.038, -1.737, 13.99], [-3.005, -1.739, 13.992], [-7.521, 0.873, 13.997], [-10.533, -2.605, 12.39], [-9.029, 0.001, 12.392], [-7.524, -2.607, 12.391], [-6.02, 0.001, 12.393], [-4.513, -2.607, 12.393], [-3.008, 0.0, 12.391], [0.0, 0.0, 12.392], [-4.514, 0.869, 10.839], [-9.029, -1.738, 10.839], [-7.524, -4.344, 10.839], [-6.019, -1.738, 10.839], [-12.038, -1.738, 10.839], [-3.01, -1.738, 10.839], [-7.524, 0.869, 10.839], [-9.029, -3.475, 10.789], [-7.524, -0.869, 10.789], [-6.019, -3.475, 10.789], [-4.514, -0.869, 10.789], [-10.534, -0.869, 10.789], [-1.505, -0.869, 10.789], [-6.019, 1.738, 10.789], [-10.533, -2.607, 9.233], [-9.028, -0.0, 9.233], [-7.524, -2.607, 9.233], [-6.019, -0.0, 9.233], [-4.514, -2.607, 9.233], [-3.009, -0.0, 9.233], [-7.524, 2.606, 9.233], [-9.029, -3.475, 7.6], [-7.524, -0.869, 7.6], [-6.019, -3.475, 7.6], [-4.514, -0.869, 7.6], [-10.534, -0.869, 7.6], [-1.505, -0.869, 7.6], [-6.019, 1.737, 7.6], [-10.534, -2.606, 6.978], [-9.029, -0.0, 6.978], [-7.524, -2.606, 6.978], [-6.019, -0.0, 6.978], [-4.514, -2.606, 6.978], [-3.01, -0.0, 6.978], [-7.524, 2.606, 6.978], [-9.029, -3.475, 5.5], [-7.524, -0.869, 5.5], [-6.019, -3.475, 5.5], [-4.514, -0.869, 5.5], [-10.534, -0.869, 5.5], [-1.505, -0.869, 5.5], [-6.019, 1.737, 5.5], [-14.301, -1.902, 19.927], [-12.427, -0.101, 19.913], [-16.485, -3.43, 19.918], [-11.919, -2.864, 19.924], [-10.048, -0.988, 19.925], [-14.119, -4.544, 19.956], [-16.926, -0.929, 19.93], [-14.975, 0.708, 19.924], [-19.052, -2.772, 19.915], [-14.968, -3.305, 22.166], [-12.932, -1.588, 22.126], [-10.942, 0.199, 22.087], [-12.494, -4.193, 22.114], [-10.452, -2.443, 22.165], [-8.462, -0.722, 22.147], [-17.49, -2.42, 22.116], [-15.452, -0.728, 22.113], [-13.47, 1.02, 22.114], [-14.466, -1.862, 24.359], [-12.459, -0.124, 24.359], [-16.472, -3.6, 24.359], [-11.958, -2.731, 24.359], [-9.951, -0.993, 24.359], [-13.964, -4.468, 24.359], [-16.974, -0.993, 24.359], [-14.967, 0.744, 24.359], [-18.98, -2.731, 24.359], [-14.967, -3.31, 26.729], [-12.961, -1.572, 26.729], [-10.955, 0.165, 26.729], [-12.459, -4.179, 26.729], [-10.453, -2.441, 26.729], [-8.447, -0.704, 26.729], [-17.475, -2.441, 26.729], [-15.469, -0.704, 26.729], [-13.463, 1.034, 26.729]]}, "work_of_adhesion_is_capped": "The calculated work to part is larger than the metal's own work of cohesion, so the work of adhesion is the latter. The work to part is the interface's, and a margin of under about 0.1 J/m² doesn't settle which would break first.", "run_times": ["search of a film's placings with PET-MAD (120 atoms): 43 s on 16 vCPUs (AMD EPYC).", "r²SCAN+rVV10 relaxation of a slab, 5 runs (36 to 120 atoms): 24 to 363 s each on 16 vCPUs (AMD EPYC, Intel Xeon)."]}